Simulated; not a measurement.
{"formula": "CsYTe3O8", "space_group": "R-3", "property": "the gap in a hybrid that is tuned to an exact condition in this crystal", "method": {"name": "an optimally tuned hybrid, starting from the crystal as relaxed in r²SCAN", "program": "Our DFT code; Quantum ESPRESSO 7.5 and the patched development version 8.0dev_s227 for the tuning; Wannier90 4.0.3", "run_in": "an optimally tuned hybrid with spin–orbit coupling", "in_general": "It is a PBE-based variant of Wing et al.'s hybrid (arXiv:2012.03278). Exact exchange has a share 1/ε∞ at long range. At short range it is tuned until removing an electron from a valence Wannier function costs its level's depth. Elements beyond Ni bring spin–orbit coupling. On 16 simple solids' measured cells, ours missed measured gaps by 0.13 eV on average, 0.4 at worst, allowing for omitted zero-point motion. Quantum ESPRESSO gives the energies, Wannier90 the function, pydefect the images' term and our DFT code the bands. Our own scripts find the share and the function's level and spread, and take spin–orbit coupling and off-mesh edges from a simpler hybrid.", "caveats": ["With r²SCAN's permittivity in place of a hybrid's, this version's gaps lay 0.1 eV under the published method's on average in 16 solids, and 0.3 eV under at most."]}, "notes": ["The crystal as relaxed in r²SCAN was calculated, with no atom moved, in a hybrid based on PBE whose share of exact exchange changes smoothly with the distance between electrons, from one value to another, and is half-way at 1.3 Å. That distance, set by a range parameter of 0.2 per bohr, is held fixed. Quantum ESPRESSO and Wannier90 tuned the share, and our DFT code gave the bands."], "structure": {"cell": {"a": 7.341, "c": 29.149}, "sites": [["Cs", "6c", 0, 0, 0.1422], ["Y", "3a", 0, 0, 0], ["Y", "3b", 0, 0, 0.5], ["Te", "18f", 0.0011, 0.4972, 0.9402], ["O", "6c", 0, 0, 0.261], ["O", "6c", 0, 0, 0.383], ["O", "18f", 0.0062, 0.2486, 0.9515], ["O", "18f", 0.0413, 0.5244, 0.1227]], "relaxed_in": "r²SCAN", "starting_structure": "a measured one from the Crystallography Open Database"}, "values": {"band_gap_by_the_optimally_tuned_hybrid_in_eV": 5.44, "excess_of_the_least_direct_gap_over_the_band_gap_by_the_optimally_tuned_hybrid_in_eV": 0.08, "tuned_share_of_exact_exchange_at_short_range_in_%": 27.3, "spread_of_the_Wannier_function_that_it's_tuned_on_in_Å²": 1.0}, "notes_on_the_results": {"notes": ["At long range the share is 25.3%, the inverse of the electronic permittivity, which by perturbation theory in r²SCAN is 3.95, the mean of the principal values 3.75, 4.05 and 4.05.", "The share at short range was tuned on a Wannier function of the topmost isolated valence bands (27 per formula unit). Of the functions nearest to O, which make up 100% of the levels near the valence top, it had the highest mean level in a first trial. Its centre is at O, and its spread is 1.00 Å².", "In exact theory, taking an electron out of the highest filled level costs just that level's depth. A solid's bands are too spread out to show whether a hybrid obeys this, so it is asked of the function. In a cell of 78 atoms, with 0.47 eV added for the hole's periodic images, taking the electron out cost 0.06 eV more than the depth at a share of 26%, and 0.12 eV less than the depth at a share of 30%. A straight line through those gives the tuned share, 27.3%. An error of a tenth in the images' term would move that by 1.1 points.", "Band gap in the tuned hybrid, with spin–orbit coupling: 5.44 eV, indirect, from a point near k = (0, 0.39, 0.55) to Γ. The least direct gap is 5.53 eV, at a point near k = (0.48, −0.19, 0.17). Without the coupling the band gap is 5.49 eV. Here k is in the reciprocal axes of the conventional cell."]}, "run_times": {"this_calculation": ["Our DFT code, r²SCAN DFPT permittivity and Born charges with their ground state (26 atoms, 25 k-points, further k-points of its own for the field's response): 21 s on 16 vCPUs (AMD EPYC).", "pydefect, image-charge correction: 2 s on 4 vCPUs (AMD EPYC).", "Our DFT code, PBE-based global hybrid single point with band energies (26 atoms, 16 k-points, bands at 5 k-points): 3.1 min on 16 vCPUs (AMD EPYC).", "Our DFT code, range-separated hybrid single point (26 atoms, 16 k-points): 98 s on 16 vCPUs (Intel Xeon).", "Our DFT code, r²SCAN+SOC single point with band energies (26 atoms, 16 k-points, with a search for the band edges over many further k-points): 13 s on 16 vCPUs (AMD EPYC).", "Our DFT code, PBE-based global hybrid+SOC single point with band energies (26 atoms, 16 k-points, bands at 4 k-points): 7.4 min on 16 vCPUs (AMD EPYC)."]}}